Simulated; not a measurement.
{"material": "amorphous Sn₃₇Zn₃₂Al₃₁ oxide", "family": "amorphous oxide semiconductors", "design": {"base": "Zn", "second": "Al", "second_percent": 31, "third": "Sn", "third_percent": 37, "fourth": null, "fourth_percent": 0}, "nominal_atomic_percent": {"Al": 12.28, "O": 60.4, "Sn": 14.65, "Zn": 12.67}, "method": "One cell of this glass, which learned potentials quenched from the melt and DFT then relaxed. One cell's values scatter about the glass's. Springs kept the hot anions from pairing. So fast a quench leaves more disorder than a real glass has, and the composition may really crystallise or unmix. VASP then calculated the cells in r²SCAN+rVV10 at one k-point, without spin. A cell counts as relaxed if no force is over 0.15 eV/Å. A learned potential proposes how the ions follow a strain or a field, and directions in which it slides are pinned. That can leave one cell's modulus a fifth too high. The moduli are Voigt's averages, an upper bound. Neighbours are counted within 1.32 times the cation's usual distance to its three nearest anions, and their means are over the cations. The mean bond length averages each kind of bond's median. The formation energy is from the elements' crystals and molecules, whose runs had their own cutoff and k-meshes, with no correction. The electrons' responses are plain r²SCAN's. The spectrum is of independent electrons on a finer mesh, with the empty bands raised by HSE06's shift. Tauc's line is fitted where α is 30,000 to 200,000 per cm, and no gap is given where it ends well below the cells' lowest transitions. The index is at 633 nm, from ε∞ in a finite field, with that spectrum's dispersion.", "check_against_measurements": {"summary": "Against measurements on dense films and bulk glasses of oxides and oxynitrides, this method's mean error, and its root-mean-square error in a change, were: density 1% low and 5% (45 cases); Young's modulus 18% low and 21% (29 cases); index 1% high and 3% (34 cases); dielectric constant κ 3% low and 37% (76 cases); Tauc gap 13% low and 23% (31 cases, and 1 with no value). Over amorphous materials of all sorts, they were 1% high and 2% for 50 bond lengths, and 1% high and 13% for 53 coordination numbers. No formation energy or thermal conductivity was compared.", "properties": {"density": {"bar": "met", "least_change_taken_as_resolved": "12%"}, "Young's modulus": {"bar": "missed, with an error in a change of 21% (23% among films), against a bar of 11% and 64% for predicting no change", "least_change_taken_as_resolved": "26%"}, "refractive index": {"bar": "missed, with an error in a change of 4.1% among films, against a bar of 3.5% and 19% for predicting no change", "least_change_taken_as_resolved": "7%"}, "dielectric constant κ": {"bar": "missed, with an error in a change of 37% (45% among films), against a bar of 15% and 90% for predicting no change", "least_change_taken_as_resolved": "57%"}, "mean bond length": {"bar": "missed, with an error in a change of 2.7% among films, against a bar of 2% and 22% for predicting no change", "least_change_taken_as_resolved": "4%"}, "mean coordination number": {"bar": "missed, with an error in a change of 13% (15% among films), against a bar of 10% and 69% for predicting no change", "least_change_taken_as_resolved": "17%"}}}, "atoms_in_the_cell": {"Al": 12, "O": 58, "Sn": 14, "Zn": 12}, "density_g_per_cm3": 5.216, "youngs_modulus_gpa": 131.445, "mean_coordination": 5.0, "mean_bond_length_angstrom": 1.979, "formation_energy_ev_per_atom": -2.148, "static_dielectric_constant": 11.112, "refractive_index": 1.897, "tauc_gap_ev": 2.921, "bulk_modulus_gpa": 127.141, "shear_modulus_gpa": 49.501, "electronic_dielectric_constant": 3.472, "hse06_gap_between_levels_at_gamma_ev": 2.74, "failures": [], "structure_from_the_learned_potential": {"cubic_cell_side_angstrom": 10.577, "positions_angstrom": {"Al": [[8.917, 0.949, 4.189], [3.566, 7.256, 3.595], [8.354, 3.73, 4.143], [10.276, 2.412, 8.508], [6.883, 7.768, 4.251], [4.69, 2.399, 1.047], [4.533, 2.042, 6.759], [0.429, 8.238, 8.0], [8.821, 9.056, 1.957], [6.77, 7.768, 7.422], [2.893, 3.968, 6.572], [3.293, 3.933, 3.124]], "O": [[0.677, 1.954, 9.885], [2.507, 8.701, 3.769], [8.247, 7.846, 3.15], [5.051, 3.635, 2.481], [2.076, 3.523, 8.222], [8.806, 9.989, 0.283], [0.176, 5.303, 2.248], [5.361, 9.103, 10.161], [6.985, 9.734, 1.809], [7.571, 1.881, 3.314], [8.85, 2.414, 0.554], [9.677, 2.51, 4.516], [6.237, 1.676, 0.324], [7.122, 4.33, 9.029], [2.474, 7.526, 1.054], [1.242, 0.042, 1.382], [1.101, 7.17, 9.266], [4.565, 1.047, 2.454], [4.386, 3.649, 10.182], [3.906, 4.112, 4.913], [0.563, 7.084, 4.8], [2.852, 2.119, 6.239], [9.987, 6.57, 7.633], [1.681, 3.257, 3.735], [2.643, 5.744, 7.096], [0.692, 0.266, 4.657], [10.353, 8.055, 1.598], [10.469, 9.706, 8.79], [6.876, 3.791, 5.115], [5.665, 5.985, 0.42], [9.255, 10.558, 2.797], [10.125, 8.894, 6.439], [7.551, 7.403, 5.872], [4.172, 6.96, 5.249], [5.333, 1.322, 5.379], [4.651, 3.774, 7.308], [4.006, 6.733, 9.13], [1.474, 4.846, 10.323], [2.75, 5.691, 3.202], [6.144, 6.206, 3.8], [9.923, 4.145, 8.454], [5.321, 0.902, 7.843], [3.547, 1.28, 10.489], [4.683, 8.0, 2.402], [6.064, 9.299, 4.547], [8.038, 4.488, 2.505], [8.698, 1.553, 8.522], [2.878, 2.984, 1.574], [9.409, 5.166, 4.615], [5.721, 6.138, 7.273], [0.13, 1.494, 7.047], [5.238, 8.724, 7.204], [2.04, 8.534, 7.034], [9.399, 5.784, 0.174], [7.502, 9.526, 7.764], [8.183, 0.363, 5.687], [7.474, 7.266, 8.971], [1.109, 4.196, 6.002]], "Sn": [[1.001, 2.151, 5.342], [6.235, 10.363, 6.272], [5.518, 5.192, 5.441], [2.384, 2.977, 10.153], [3.737, 7.409, 7.174], [4.412, 7.561, 0.435], [1.075, 5.294, 8.31], [8.625, 5.653, 8.963], [5.221, 5.036, 9.061], [7.827, 0.971, 1.472], [0.747, 6.529, 0.64], [9.274, 10.557, 7.369], [0.895, 5.158, 4.18], [1.169, 8.992, 5.207]], "Zn": [[1.496, 8.949, 2.093], [4.845, 0.266, 9.572], [7.465, 2.503, 9.612], [9.497, 4.028, 1.211], [0.096, 0.137, 10.46], [9.394, 6.834, 5.743], [5.325, 9.874, 2.783], [7.325, 9.097, 9.953], [6.245, 5.162, 2.082], [9.023, 6.185, 2.821], [2.718, 0.949, 1.89], [5.721, 2.308, 3.817]]}}, "structure_relaxed_by_dft": {"cubic_cell_side_angstrom": 10.56, "positions_angstrom": {"Al": [[8.899, 0.96, 4.183], [3.594, 7.245, 3.603], [8.347, 3.719, 4.12], [10.229, 2.387, 8.517], [6.842, 7.755, 4.221], [4.666, 2.406, 1.056], [4.533, 2.03, 6.777], [0.415, 8.21, 7.974], [8.806, 9.048, 1.969], [6.755, 7.739, 7.4], [2.909, 3.964, 6.561], [3.298, 3.938, 3.122]], "O": [[0.667, 1.942, 9.881], [2.538, 8.695, 3.776], [8.212, 7.825, 3.133], [5.042, 3.634, 2.478], [2.087, 3.503, 8.199], [8.778, 9.955, 0.295], [0.198, 5.278, 2.226], [5.387, 9.091, 10.15], [6.972, 9.754, 1.878], [7.575, 1.914, 3.311], [8.825, 2.403, 0.532], [9.673, 2.508, 4.526], [6.207, 1.671, 0.331], [7.106, 4.316, 9.007], [2.478, 7.516, 1.022], [1.22, 0.022, 1.409], [1.088, 7.143, 9.231], [4.518, 1.069, 2.472], [4.375, 3.649, 10.166], [3.909, 4.112, 4.91], [0.559, 7.083, 4.757], [2.857, 2.112, 6.231], [9.967, 6.551, 7.588], [1.694, 3.249, 3.748], [2.661, 5.731, 7.098], [0.715, 0.267, 4.665], [10.332, 8.026, 1.607], [10.428, 9.667, 8.776], [6.882, 3.799, 5.119], [5.671, 5.976, 0.41], [9.262, 10.547, 2.805], [10.105, 8.876, 6.408], [7.512, 7.375, 5.838], [4.164, 6.949, 5.262], [5.327, 1.321, 5.385], [4.65, 3.758, 7.305], [3.997, 6.736, 9.128], [1.465, 4.829, 10.283], [2.758, 5.696, 3.197], [6.087, 6.199, 3.776], [9.899, 4.117, 8.425], [5.334, 0.895, 7.855], [3.529, 1.289, 10.487], [4.681, 7.999, 2.392], [6.014, 9.271, 4.557], [8.039, 4.485, 2.486], [8.659, 1.521, 8.51], [2.855, 3.011, 1.573], [9.406, 5.149, 4.591], [5.721, 6.123, 7.272], [0.125, 1.492, 7.049], [5.23, 8.712, 7.202], [2.024, 8.518, 7.014], [9.384, 5.773, 0.156], [7.5, 9.488, 7.742], [8.159, 0.362, 5.671], [7.465, 7.24, 8.945], [1.114, 4.208, 6.005]], "Sn": [[1.005, 2.147, 5.348], [6.217, 10.337, 6.271], [5.518, 5.192, 5.439], [2.374, 2.975, 10.13], [3.724, 7.412, 7.178], [4.426, 7.558, 0.43], [1.066, 5.267, 8.26], [8.611, 5.629, 8.926], [5.212, 5.032, 9.047], [7.811, 0.973, 1.473], [0.755, 6.51, 0.618], [9.259, 10.532, 7.343], [0.898, 5.152, 4.167], [1.172, 8.974, 5.185]], "Zn": [[1.507, 8.904, 2.102], [4.884, 0.292, 9.617], [7.413, 2.49, 9.577], [9.494, 4.01, 1.188], [0.102, 0.112, 10.449], [9.361, 6.829, 5.696], [5.284, 9.889, 2.798], [7.35, 9.078, 9.865], [6.246, 5.156, 2.071], [9.036, 6.186, 2.774], [2.652, 0.998, 1.926], [5.715, 2.317, 3.828]]}}, "run_times": ["melt and quench on the learned potential PET-MAD-S 1.6 (with VASP's single points, to correct its pressure), 6 runs (96 to 101 atoms): 3,103 to 5,997 s each on 16 vCPUs (AMD EPYC, Intel Xeon).", "r²SCAN+rVV10 relaxation in VASP, 6 runs (96 to 101 atoms): 564 to 13,617 s each on 16 vCPUs (AMD EPYC, Intel Xeon).", "r²SCAN response to a field in VASP, 4 runs (96 to 101 atoms): 2,035 to 2,401 s each on 16 vCPUs (AMD EPYC).", "r²SCAN+rVV10 force constants in VASP, 4 runs (96 to 101 atoms): 1,401 to 1,539 s each on 16 vCPUs (AMD EPYC, Intel Xeon).", "r²SCAN+rVV10 elastic constants in VASP, 6 runs (96 to 101 atoms): 1,741 to 4,550 s each on 16 vCPUs (AMD EPYC, Intel Xeon).", "HSE06 levels in VASP, 4 runs (96 to 101 atoms): 207 to 283 s each on 16 vCPUs (AMD EPYC, Intel Xeon).", "r²SCAN optical spectrum in VASP, 4 runs (96 to 101 atoms): 1,297 to 1,765 s each on 16 vCPUs (AMD EPYC, Intel Xeon)."]}